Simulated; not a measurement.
{"formula": "CuAgZnGa", "space_group": "F-43m", "property": "relaxed structure and formation energy", "method": {"name": "r²SCAN", "program": "dft", "known_error": "On alloys and other crystals with few anions or none in our tests, it missed measured formation enthalpies by 0.05 eV per atom and volumes by 1.5% on average. Its competing phases and elements may have used any of our builds. Put on one zero, their energies agreed within 0.13 meV per atom in nine of ten, but about one magnetic run in fifty ended in another state."}, "notes": ["A learned potential took the relaxation's first steps, and DFT finished it. No distortion of lower symmetry was looked for, except any that an order of spins or orbitals brings, so the crystal may be unstable against one.", "The hull is built from a list of measured and predicted phases of these elements, in the same method. Most of those were relaxed by a learned potential and then loosely by DFT, which in a few left the potential's cell as it was.", "In our tests the cohesive energies of 22 transition metals missed by 0.4 eV per atom on average, and a compound carries its elements' errors in proportion.", "The states at the Fermi level are averaged over about 0.1 eV.", "The formation energy is relative to fcc Cu, fcc Ag, hcp Zn and α-Ga.", "Our list of phases has no other structure of this formula, so none was compared."], "structure": {"cell": {"a": 6.14}, "sites": [["Cu", "4a", 0, 0, 0], ["Ag", "4b", 0.5, 0.5, 0.5], ["Zn", "4c", 0.25, 0.25, 0.25], ["Ga", "4d", 0.75, 0.75, 0.75]], "relaxed_in": "r²SCAN", "before_relaxation": {"source": "a calculated one from the Open Quantum Materials Database", "space_group": "F-43m", "cell": {"a": 6.235}, "sites": [["Cu", "4a", 0, 0, 0], ["Ag", "4b", 0.5, 0.5, 0.5], ["Zn", "4c", 0.25, 0.25, 0.25], ["Ga", "4d", 0.75, 0.75, 0.75]]}}, "values": {"formation_energy_eV_per_atom": 0.032, "energy_above_hull_meV_per_atom": 121, "cohesive_energy_eV_per_atom": 2.74, "band_gap_eV": 0.0, "states_at_fermi_level_per_eV_per_atom": 0.19, "unenhanced_sommerfeld_coefficient_mJ_per_K2_per_mol_of_atoms": 0.44, "density_g_per_cm3": 8.8, "volume_Å3_per_atom": 14.47, "magnetic_order": "none", "dimensions_of_bonding": 3, "is_polar": false, "nearest_neighbours_Å": {"Ag–Zn": 2.66, "Cu–Ga": 2.66, "Cu–Zn": 2.66}, "neighbours": {"Cu": "4 Zn at 2.66 Å, 4 Ga at 2.66 Å and 6 Ag at 3.07 Å", "Ag": "4 Zn at 2.66 Å, 4 Ga at 2.66 Å and 6 Cu at 3.07 Å", "Zn": "4 Cu at 2.66 Å, 4 Ag at 2.66 Å and 6 Ga at 3.07 Å", "Ga": "4 Cu at 2.66 Å, 4 Ag at 2.66 Å and 6 Zn at 3.07 Å"}, "lowest_mixture_of_other_formulas": [{"formula": "Cu2ZnGa2", "space_group": "P-3m1", "share_of_atoms": 0.476, "formation_energy_eV_per_atom": -0.12, "structure_is_by_analogy": true}, {"formula": "Ag4ZnGa", "space_group": "Pnma", "share_of_atoms": 0.357, "formation_energy_eV_per_atom": -0.036, "structure_is_from": "Alexandria"}, {"formula": "Cu5Zn8", "space_group": "I-43m", "share_of_atoms": 0.155, "formation_energy_eV_per_atom": -0.126, "structure_is_from": "the Materials Project"}, {"formula": "Ag", "share_of_atoms": 0.012}], "energy_above_that_mixture_meV_per_atom": 121}, "notes_on_the_results": {"notes": ["No lower state came from starting with parallel spins."]}, "run_times": {"relaxation_and_ground_state": ["The learned potential PET-MAD, first guess at the structure, which DFT may not use (4 atoms): 12 s on 4 vCPUs (AMD EPYC).", "r²SCAN single point, 4 runs (4 atoms): from 8 s (8×8×8 k-mesh, light settings) to 17 s (8×8×8 k-mesh, spin-polarised, light settings) on 4 vCPUs (Intel Xeon), summing to 51 s.", "r²SCAN relaxation, 2 runs (4 atoms): 11 s (9×9×9 k-mesh, 2 steps) and 27 s (15×15×15 k-mesh, 4 steps) on 4 vCPUs (Intel Xeon).", "r²SCAN single point with band energies (4 atoms, 9×9×9 k-mesh, bands at 132 k-points): 14 s on 4 vCPUs (Intel Xeon).", "Together these used 7.7 vCPU-minutes."]}}